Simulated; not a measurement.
{"formula": "Tb3NTe3", "space_group": "P2_1/c", "property": "band gap under pressure", "method": {"name": "r²SCAN+rVV10, from cells of slightly less and more volume with the shape and atoms relaxed, at 0 K", "program": "our DFT code", "known_error": "In our tests of r²SCAN on nine mostly stiff crystals without moments, the gap's dE/d ln V was on average 1.0 eV from the measured one and its dE/dP 7 meV per GPa, though a soft crystal's error per GPa can be many times that; none of those tests used our PAW files with 4f in the core."}, "notes": ["With 4f held in the core, the band edges are those of the other electrons, and the real crystal may have a 4f level between them.", "The slopes leave out spin–orbit coupling, which can change them.", "The remaining notes are on the crystal's structure and ground state.", "Tb is calculated as trivalent, with its 4f electrons held in the core, so their moment and levels are left out. Its PAW file is pslibrary's, regenerated with an added f projector that was set by agreement with VASP.", "The gap in r²SCAN+rVV10 is typically 20 to 30% too narrow, by our tests.", "With spin–orbit coupling a gap in r²SCAN+rVV10 is usually too narrow, so it needn't be nearer the real one than the gap without.", "The ground state's values with spin–orbit coupling are our DFT code's without it, plus the changes that VASP finds in r²SCAN, since our DFT code can't add it with our PAW files that hold 4f electrons in the core."], "caution": "The crystal's structure or ground state is in some doubt; see the notes after the results.", "values": {"gap_slope_with_pressure_meV_per_GPa": -53.5, "gap_slope_with_log_volume_eV": 2.91, "least_direct_gap_slope_with_log_volume_eV": 2.91, "hydrostatic_bulk_modulus_GPa": 54.4}, "structure": {"cell": {"a": 8.1, "b": 11.951, "c": 8.635, "beta": 109.14}, "sites": [["Tb", "4e", 0.1023, 0.0228, 0.3605], ["Tb", "4e", 0.2683, 0.709, 0.1574], ["Tb", "4e", 0.3405, 0.0893, 0.7954], ["N", "4e", 0.1735, 0.5344, 0.1238], ["Te", "4e", 0.0075, 0.2339, 0.6863], ["Te", "4e", 0.2744, 0.5204, 0.583], ["Te", "4e", 0.4536, 0.189, 0.5152]], "relaxed_in": "r²SCAN+rVV10", "starting_structure": "a calculated one from the Materials Project"}, "ground_state": {"method": "r²SCAN+rVV10", "program": "our DFT code", "energy_above_hull_meV_per_atom": 0, "band_gap_eV": 1.37, "band_gap_with_spin_orbit_eV": 1.2, "magnetic_order_without_4f_moments": "none"}, "notes_on_the_results": {"notes": ["With 2% less and more volume (steps of 0.02 in ln V), and the shape and atoms relaxed, the pressure changes by +1.13 and −1.05 GPa, which is a bulk modulus of 54.4 GPa. Each 1% of volume changes a by 0.29%, b by 0.37% and c by 0.28%, and the angles too.", "The r²SCAN+rVV10 gap changes by −59 meV when squeezed and by +57 meV when stretched, so dE/d ln V is 2.91 eV and dE/dP is −53.5 meV per GPa.", "The gap stays direct, so the least direct gap has nearly the same slope.", "The remaining notes are on the crystal's structure and ground state.", "Learned potentials relaxed some other structures of this formula and put them higher, and DFT didn't calculate them, so one may still be lower.", "The ground state's band edges weren't searched for again with spin–orbit coupling, so its gap with that may be too wide."]}, "run_times": {"this_property": ["Our DFT code, r²SCAN+rVV10 relaxation in a fixed cell, 7 runs (28 atoms, 48 k-points): from 33 s (3 steps) to 2.2 min (4 steps) on 16 vCPUs, summing to 8.7 min.", "Our DFT code, r²SCAN+rVV10 single point with band energies, 3 runs (28 atoms, 12 k-points, bands at 22 k-points): 17 to 19 s each on 16 vCPUs (AMD EPYC), summing to 53 s.", "Together these used 2.5 vCPU-hours."]}}